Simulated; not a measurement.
{"material": "amorphous SiO₂/largely crystalline HfO₂ with an oxide layer of 75% Al and 25% Ho", "family": "dipole layers between amorphous silica and largely crystalline hafnia", "design": {"dopant": "Al", "codopant": "Ho", "share": 25}, "added_cations_1e14_per_cm2": {"Al": 5.44, "Ho": 1.81}, "method": "Learned potentials made this structure. NEP89 quenched the two films, and PET-MAD relaxed them, and then, with every mass set to 25 u, melted the middle of the stack at 5000 K, held it at 3200 K for 4.5 ps, cooled it to 1400 K in 9 ps and then to 100 K, and relaxed it. r²SCAN in our DFT code at 500 eV (PAW, Γ point, dipole correction) then relaxed it for up to 12 steps, towards 0.12 eV/Å. Atoms tagged 0 stayed where the potentials put them, and those tagged 2 moved as one body. The undoped stacks' and crystalline oxides' values were calculated beforehand in our DFT code, with the same PAW files. A threshold shift is the vacuum step of a blank, which is the same stack with a layer of HfO₂, less this stack's. The learned potential is poor for open 4f shells, so it melted Y in place of Ho, and only the DFT relaxation tells the two apart. There Ho is trivalent, with its 4f electrons held in the core, so their levels are left out of the gap.", "check_against_measurements": "This method missed its check: for six elements, differences between mean shifts were 0.32 V off, where 0.25 was allowed and predicting no change gives 0.44. That supports a large change's direction, and not its size. The other quantities are unchecked. Measured with Al alone, in other stacks: +40 mV for each 10¹⁴/cm² (Suarez-Segovia et al., IEEE Electron Device Letters), and +0.12 V for 0.56 nm of its oxide (Zheng et al., IEEE Transactions on Electron Devices, 2022). No measured shift was compared for Ho.", "limits": "There is no silicon channel, gate metal or fixed charge, and the layer was put at the interface by hand. The potentials have no explicit long-range electrostatics. PET-MAD's energies favour large dipoles more than r²SCAN's do, so it probably exaggerates differences between layers. The slab's free faces can set its gap. The melt's height is fixed by an assumed volume for each oxide, which the added thickness mostly repeats.", "note": "This is one small glass. Its step scatters from glass to glass by 0.6 to 1.2 V, depending on the layer, so only the mean of many is a prediction. A state's shares are as our DFT code divides it among the atoms, and another division would give other shares.", "caution": "Some of these results are doubtful; see the notes after them.", "zero_of_the_shifts": "The blank only adds HfO₂ to HfO₂, which should shift nothing, yet its vacuum step lies 0.26 ± 0.05 V from that of the stack with no layer, for an unknown cause. So the zero of these shifts is unsure by about that much, and those from the blank were mostly more negative than the measured ones.", "threshold_shift_of_all_cells_V": {"mean": 0.084, "standard_error": 0.072, "cells": 127, "mean_from_the_stack_with_no_layer": 0.348}, "r2SCAN": {"vacuum_step_hafnia_less_silica_eV": -2.153, "slab_gap_eV": 4.023, "highest_filled_state_shares": {"O": 0.94, "Si": 0.01, "Hf": 0.03, "Al": 0.02, "Ho": 0.0}, "lowest_empty_state_shares": {"O": 0.39, "Si": 0.0, "Hf": 0.61, "Al": 0.0, "Ho": 0.0}, "threshold_shift_V": 0.527, "largest_force_left_eV_per_angstrom": 0.104, "dopants": {"Al": {"effective_coordination_number": 4.35, "oxygen_bond_angstrom": 1.812, "share_of_its_oxygens_on_Si": 0.5, "share_of_its_oxygens_on_Hf": 0.68}, "Ho": {"effective_coordination_number": 4.19, "oxygen_bond_angstrom": 2.196, "share_of_its_oxygens_on_Si": 0.6, "share_of_its_oxygens_on_Hf": 0.6}}, "Si_O_Si_bridges": 40, "oxygens_on_one_Si": 17, "O_O_bonds": 0}, "structure_from_the_learned_potentials": {"cell_angstrom": [10.5, 10.5, 29.0], "elements": "O Si O O O O O O O O O O O Si Si Si O O Si Si O O O O Si Si O Si Si O Si O Si O O O O Si O Si Si O O O Si O O O O O Si O O O O O O O Si O Si O Si O O Si Si Si Si O O O O Hf O O O Hf O O O Hf O O Hf O O Hf Hf O O Hf O O O O Hf O O O O Hf Hf O Hf O Hf Hf O Hf O O O Hf O O Hf O O Hf O O O Hf Hf O Hf O O O O Hf Hf O O Hf O O O O O Hf O O Al O O O Ho O Al Al O Al Ho O Al O Al O O O O O", "tags": "10011000111011110011001000001110011011000111110101101001111000011100110012112122211122112221111112212122222121121222112122112111221221122111222111111111111111111111", "positions_angstrom": [[9.24, 4.275, 11.641], [8.002, 7.991, 6.324], [7.133, 3.147, 7.695], [7.827, 6.572, 9.804], [2.342, 4.47, 10.933], [8.863, 3.274, 5.787], [6.727, 7.056, 5.937], [1.797, 2.548, 8.774], [1.074, 8.796, 11.32], [3.661, 7.316, 15.434], [2.94, 6.996, 10.906], [3.029, 1.208, 6.86], [5.508, 1.382, 17.475], [6.4, 2.18, 11.639], [2.231, 0.263, 15.807], [2.938, 6.481, 14.275], [7.755, 9.486, 5.662], [6.931, 1.698, 5.438], [5.769, 6.456, 13.323], [4.784, 10.331, 12.006], [6.109, 5.636, 8.07], [7.339, 0.576, 7.798], [0.291, 2.608, 10.88], [2.779, 5.827, 8.676], [5.842, 5.8, 6.483], [6.678, 1.872, 8.565], [9.803, 2.257, 8.243], [6.895, 0.259, 6.24], [4.751, 9.185, 9.863], [3.637, 9.624, 11.043], [1.631, 7.361, 11.755], [10.271, 7.116, 8.455], [10.006, 3.238, 6.924], [1.356, 10.291, 14.558], [6.024, 2.742, 15.029], [5.298, 10.439, 6.242], [6.542, 5.363, 14.277], [6.684, 3.775, 13.958], [10.113, 4.796, 7.37], [2.876, 5.554, 7.076], [8.895, 7.682, 9.113], [6.845, 2.289, 10.087], [0.429, 6.248, 11.568], [5.348, 7.744, 9.484], [10.427, 9.787, 10.822], [3.19, 1.554, 15.501], [8.03, 8.326, 7.908], [4.908, 5.331, 10.242], [1.516, 6.285, 6.491], [7.702, 1.503, 12.283], [0.468, 4.752, 14.664], [4.183, 9.732, 8.407], [4.984, 1.437, 11.933], [0.881, 2.665, 6.275], [4.234, 6.1, 6.352], [9.247, 8.742, 10.3], [6.203, 3.602, 12.413], [5.939, 9.821, 10.879], [3.276, 5.556, 10.209], [3.01, 3.944, 6.882], [10.464, 6.344, 7.031], [6.355, 4.455, 5.668], [4.367, 0.51, 7.445], [9.714, 1.331, 14.363], [0.346, 0.31, 9.634], [6.082, 6.304, 9.577], [2.219, 2.569, 7.194], [7.271, 3.165, 6.082], [0.427, 1.928, 9.41], [6.549, 6.528, 11.934], [9.401, 7.14, 6.025], [5.075, 1.674, 8.348], [7.449, 1.558, 19.844], [9.207, 10.081, 23.134], [4.089, 7.375, 19.873], [8.835, 9.6, 18.356], [5.707, 8.617, 21.741], [9.435, 2.37, 12.621], [2.207, 0.84, 21.554], [2.208, 3.365, 21.742], [7.458, 0.874, 23.51], [7.475, 8.069, 17.968], [2.306, 7.866, 18.054], [1.49, 0.208, 17.286], [7.456, 7.498, 22.03], [3.956, 6.125, 23.502], [3.521, 9.731, 16.091], [5.125, 0.952, 15.627], [2.208, 10.082, 23.135], [3.958, 8.933, 23.562], [9.205, 0.834, 21.551], [5.646, 0.73, 19.357], [5.582, 4.031, 18.516], [3.73, 10.175, 19.021], [0.064, 3.908, 15.995], [4.619, 10.02, 13.61], [9.422, 5.851, 19.443], [3.958, 0.875, 23.506], [2.208, 8.615, 21.743], [0.401, 2.175, 19.832], [5.708, 6.091, 21.549], [2.236, 6.428, 19.471], [3.957, 2.25, 22.035], [9.207, 3.36, 21.746], [5.707, 4.834, 23.131], [7.454, 3.684, 23.561], [3.956, 7.501, 22.032], [0.277, 3.376, 17.941], [7.456, 8.932, 23.557], [4.271, 8.604, 17.86], [4.026, 2.053, 19.904], [0.459, 3.682, 23.561], [0.85, 5.114, 18.833], [5.708, 10.083, 23.134], [9.209, 8.612, 21.743], [0.455, 6.123, 23.511], [9.303, 0.803, 19.37], [5.63, 6.992, 17.799], [9.211, 6.084, 21.55], [2.132, 0.926, 19.212], [2.202, 6.089, 21.552], [3.958, 3.684, 23.56], [0.296, 8.38, 16.158], [0.34, 8.687, 18.067], [0.457, 7.495, 22.036], [0.544, 3.831, 13.305], [5.512, 5.782, 19.387], [0.439, 7.381, 19.946], [0.458, 8.931, 23.562], [7.457, 6.126, 23.502], [6.115, 9.356, 18.855], [2.207, 4.833, 23.134], [7.456, 2.247, 22.036], [7.457, 6.8, 19.714], [3.542, 4.929, 19.437], [0.458, 2.246, 22.035], [5.707, 3.367, 21.74], [7.964, 7.8, 16.011], [2.345, 2.733, 18.113], [9.018, 4.165, 18.625], [5.71, 0.841, 21.553], [9.207, 4.832, 23.134], [0.455, 0.872, 23.506], [9.505, 1.75, 17.608], [7.261, 9.026, 14.941], [2.009, 7.439, 13.334], [4.199, 6.034, 13.311], [9.054, 8.853, 14.052], [8.71, 6.182, 12.173], [6.018, 7.936, 14.033], [9.582, 7.582, 15.271], [3.933, 3.385, 18.7], [5.733, 9.177, 16.216], [4.557, 8.713, 14.895], [8.297, 2.005, 15.789], [7.15, 0.296, 15.075], [10.255, 10.223, 13.888], [1.987, 5.327, 14.871], [0.671, 4.374, 11.524], [0.573, 10.147, 19.553], [8.284, 3.474, 14.093], [9.361, 7.123, 17.961], [9.908, 6.041, 14.415], [10.084, 0.184, 12.138]]}, "structure_after_r2SCAN": {"cell_angstrom": [10.5, 10.5, 29.0], "elements": "O Si O O O O O O O O O O O Si Si Si O O Si Si O O O O Si Si O Si Si O Si O Si O O O O Si O Si Si O O O Si O O O O O Si O O O O O O O Si O Si O Si O O Si Si Si Si O O O O Hf O O O Hf O O O Hf O O Hf O O Hf Hf O O Hf O O O O Hf O O O O Hf Hf O Hf O Hf Hf O Hf O O O Hf O O Hf O O Hf O O O Hf Hf O Hf O O O O Hf Hf O O Hf O O O O O Hf O O Al O O O Ho O Al Al O Al Ho O Al O Al O O O O O", "tags": "10011000111011110011001000001110011011000111110101101001111000011100110012112122211122112221111112212122222121121222112122112111221221122111222111111111111111111111", "positions_angstrom": [[9.251, 4.236, 11.574], [8.002, 7.991, 6.324], [7.133, 3.147, 7.695], [7.904, 6.528, 9.773], [2.325, 4.41, 10.884], [8.863, 3.274, 5.787], [6.727, 7.056, 5.937], [1.797, 2.548, 8.774], [1.105, 8.757, 11.25], [3.778, 7.263, 15.272], [2.97, 6.93, 10.886], [3.029, 1.208, 6.86], [5.588, 1.297, 17.221], [6.456, 2.172, 11.586], [2.338, 0.232, 15.536], [3.002, 6.408, 14.157], [7.755, 9.486, 5.662], [6.931, 1.698, 5.438], [5.784, 6.393, 13.068], [4.844, 10.359, 11.875], [6.109, 5.636, 8.07], [7.339, 0.576, 7.798], [0.287, 2.548, 10.836], [2.779, 5.827, 8.676], [5.842, 5.8, 6.483], [6.678, 1.872, 8.565], [9.803, 2.257, 8.243], [6.895, 0.259, 6.24], [4.782, 9.141, 9.808], [3.689, 9.574, 11.013], [1.642, 7.314, 11.684], [10.271, 7.116, 8.455], [10.006, 3.238, 6.924], [1.489, 10.273, 14.268], [6.098, 2.762, 14.879], [5.298, 10.439, 6.242], [6.72, 5.411, 14.005], [6.809, 3.784, 13.833], [10.113, 4.796, 7.37], [2.876, 5.554, 7.076], [8.895, 7.682, 9.113], [6.939, 2.279, 10.065], [0.429, 6.215, 11.5], [5.345, 7.688, 9.48], [10.462, 9.759, 10.753], [3.284, 1.531, 15.243], [8.03, 8.326, 7.908], [4.878, 5.205, 10.179], [1.516, 6.285, 6.491], [7.72, 1.475, 12.28], [0.534, 4.695, 14.525], [4.183, 9.732, 8.407], [5.014, 1.467, 11.837], [0.881, 2.665, 6.275], [4.234, 6.1, 6.352], [9.245, 8.747, 10.289], [6.286, 3.615, 12.309], [5.984, 9.859, 10.748], [3.278, 5.482, 10.174], [3.01, 3.944, 6.882], [10.464, 6.344, 7.031], [6.355, 4.455, 5.668], [4.367, 0.51, 7.445], [9.777, 1.242, 14.293], [0.388, 0.266, 9.557], [6.088, 6.241, 9.65], [2.219, 2.569, 7.194], [7.271, 3.165, 6.082], [0.438, 1.889, 9.366], [6.486, 6.408, 11.618], [9.401, 7.14, 6.025], [5.075, 1.674, 8.348], [7.566, 1.422, 19.549], [9.336, 9.938, 22.825], [4.198, 7.25, 19.567], [8.933, 9.459, 18.105], [5.836, 8.474, 21.432], [9.502, 2.289, 12.553], [2.336, 0.697, 21.245], [2.337, 3.222, 21.434], [7.587, 0.731, 23.201], [7.57, 7.954, 17.68], [2.388, 7.744, 17.737], [1.6, 0.161, 17.011], [7.585, 7.356, 21.722], [4.085, 5.982, 23.193], [3.613, 9.691, 15.836], [5.209, 0.925, 15.349], [2.337, 9.939, 22.827], [4.087, 8.79, 23.253], [9.334, 0.692, 21.242], [5.761, 0.595, 19.069], [5.73, 3.911, 18.224], [3.842, 10.044, 18.734], [0.128, 3.826, 15.822], [4.748, 10.047, 13.481], [9.541, 5.748, 19.119], [4.086, 0.732, 23.197], [2.336, 8.472, 21.434], [0.53, 2.034, 19.558], [5.837, 5.948, 21.24], [2.35, 6.302, 19.16], [4.086, 2.107, 21.726], [9.336, 3.217, 21.437], [5.836, 4.691, 22.822], [7.583, 3.542, 23.252], [4.085, 7.358, 21.724], [0.398, 3.238, 17.713], [7.585, 8.79, 23.248], [4.37, 8.479, 17.555], [4.156, 1.937, 19.606], [0.588, 3.539, 23.252], [0.959, 4.995, 18.549], [5.837, 9.94, 22.825], [9.338, 8.469, 21.434], [0.584, 5.98, 23.202], [9.416, 0.66, 19.09], [5.741, 6.868, 17.493], [9.34, 5.941, 21.241], [2.265, 0.809, 18.919], [2.33, 5.946, 21.243], [4.087, 3.541, 23.251], [0.288, 8.492, 15.84], [0.45, 8.593, 17.774], [0.586, 7.352, 21.727], [0.613, 3.763, 13.192], [5.63, 5.66, 19.071], [0.552, 7.264, 19.64], [0.587, 8.788, 23.253], [7.586, 5.983, 23.193], [6.218, 9.233, 18.556], [2.336, 4.69, 22.825], [7.585, 2.104, 21.727], [7.589, 6.692, 19.404], [3.669, 4.818, 19.066], [0.587, 2.104, 21.726], [5.836, 3.224, 21.431], [7.99, 7.7, 15.723], [2.475, 2.617, 17.842], [9.131, 4.032, 18.397], [5.839, 0.698, 21.245], [9.336, 4.689, 22.825], [0.584, 0.729, 23.197], [9.614, 1.624, 17.366], [7.325, 8.976, 14.674], [2.052, 7.383, 13.261], [4.243, 5.914, 13.185], [9.085, 8.77, 13.808], [8.725, 6.129, 12.028], [6.044, 7.896, 13.706], [9.624, 7.515, 15.062], [4.082, 3.252, 18.378], [5.826, 9.07, 15.95], [4.63, 8.669, 14.656], [8.333, 1.943, 15.654], [7.238, 0.244, 14.894], [10.322, 10.139, 13.787], [2.056, 5.268, 14.782], [0.665, 4.326, 11.437], [0.698, 10.015, 19.252], [8.385, 3.446, 14.026], [9.499, 6.992, 17.589], [9.986, 5.972, 14.267], [10.124, 0.168, 12.053]]}, "notes_on_the_results": {"known_limit": "Where our DFT code holds a lanthanide's 4f shell in the core, it uses pslibrary's PAW files with an added f projector. That projector was set by agreement with VASP, so a repeat in VASP isn't wholly independent. "}, "run_times": ["melt and quench of 2 cells with the learned potential PET-MAD, 64 runs (164 atoms): 3,241 to 6,886 s each on 4 vCPUs (AMD EPYC, Intel Xeon).", "r²SCAN relaxation in our DFT code, 128 runs (164 atoms): 120 to 968 s each on 16 vCPUs (AMD EPYC, Intel Xeon).", "HSE06 single point in our DFT code, 4 runs (164 atoms): 566 to 756 s each on 16 vCPUs (AMD EPYC, Intel Xeon)."]}